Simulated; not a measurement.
{"material": "Pbca HfO₂(011) on P-6m2 WC(11-20)", "what": "A dielectric film's permittivity, and the inverse capacitance of its ideal interface, calculated in r²SCAN+rVV10", "check_against_measurements": "The interface capacitance from this method failed its check against measurements, so it is only an ideal, abrupt interface's and shouldn't be taken for a real device's. On six measured capacitors it did worse than guessing, being about 60 m²/F too low for two of amorphous Al₂O₃, for which sapphire stood in, and from 7 too low to 9 too high for the others. The permittivities were far better than guessing, but also missed the bars that were set beforehand: the static one through a few crystals with soft modes, and the electronic one narrowly.", "cell": {"method": "Both lattices are from r²SCAN+rVV10 in VASP, and the electrode is strained to fit the film. This is the pair's smallest fit, whose faces needn't be those that would grow. The learned potential PET-MAD, with D3's dispersion, relaxed 32 placings and chose the endings and how the two lie. r²SCAN+rVV10 in our DFT code then relaxed the stack to 0.01 eV/Å, within any symmetry that it nearly had, and with the electrode's last 3 Å held where that potential left it. The DFT runs have no spin. It wasn't searched for unstable modes, and nothing tests whether the two would react.", "film": {"bulk_lattice_lengths_A": [5.037, 9.968, 5.214], "atoms": 120, "thickness_between_outer_atoms_A": 22.6, "plane_at_the_interface_before_relaxing": "2 O and 2 Hf"}, "electrode": {"bulk_lattice_lengths_A": [2.905, 2.905, 2.833], "atoms": 56, "thickness_between_outer_atoms_A": 8.6, "plane_at_the_interface_before_relaxing": "4 W and 4 C", "strain_in_the_plane": "+0.1% and −0.7%"}, "shortest_distance_across": "1.99 Å, from the electrode's W to the film's O"}, "definitions": "The permittivity is along the film's normal. For a film of thickness t, 1/C per area is t/(ε ε₀) plus this one interface's inverse capacitance, and a capacitor's other interface adds its own. t counts from where the film would begin if all its atoms had the density of its middle, and each Å by which that plane is moved into the film adds 11.29/ε m²/F. A negative value only means that the film acts thinner than t. The added oxide thickness is the same quantity in Å of SiO₂. The electrode's imperfect screening is included. A small part of that, the Fermi level's rise within its bands, was worked out from its levels outside the program. Here t counts from 1.09 Å above the electrode's highest atom. Our DFT code's own output counts t from the input's dielectric_boundary, midway between the two sides, and lacks that small part, so it prints another value.", "with_relaxed_ions": {"method": "r²SCAN+rVV10, on 5×3 k-points with 0.15 eV of Gaussian smearing. A charged sheet over the film draws in 3×10¹² electrons per cm², and the values come from a straight line through the potential's change in the film. The ions relax in its field, at 0 K, with the film free along its normal and in shear but clamped in its plane. Constant forces cancel those that the first relaxation left.", "program": "Our DFT code (PAW, 500 eV)", "known_error": "The permittivity was a median of 4% from measurements at room temperature, on 39 crystals, but four of the five measured above 30 came out 18 to 110% too high. The inverse capacitance failed its check, and in trials on about 40 stacks a thicker film, a tighter relaxation or an electrode's finer k-mesh moved it by up to 0.8 m²/F, but for one that then fell into another structure.", "warnings": ["Some of these results are doubtful; see the notes after them."], "errors_from_the_lines_bend_and_any_leak_alone": {"permittivity": 0.2, "inverse_capacitance_m2_per_F": 0.07}, "static_permittivity": 20.1, "inverse_interface_capacitance_m2_per_F": 0.1, "added_oxide_thickness_A": 0.0, "notes_on_the_results": {"warnings": ["The gate stack's results may be inaccurate because the permittivity varies by 1.0% near the middle of the film. Use a thicker film of one material."]}}, "with_frozen_ions": {"method": "r²SCAN+rVV10, on 5×3 k-points with 0.15 eV of Gaussian smearing. A charged sheet over the film draws in 3×10¹² electrons per cm², and the values come from a straight line through the potential's change in the film. The ions are frozen.", "program": "Our DFT code (PAW, 500 eV)", "known_error": "The permittivity was 5% too high on average, against 36 measured crystals. This inverse capacitance wasn't compared with measurements. A k-mesh twice as fine moved it by up to 0.3 m²/F on ten electrodes. VASP repeated it within 0.5 on five of the six stacks that had a value in both codes.", "errors_from_the_lines_bend_and_any_leak_alone": {"permittivity": 0.006, "inverse_capacitance_m2_per_F": 0.04}, "electronic_permittivity": 4.8, "inverse_interface_capacitance_m2_per_F": 0.5, "added_oxide_thickness_A": 0.2}, "bulk_crystal": {"method": "The dielectric response of the film's bulk crystal in r²SCAN+rVV10, along the film's normal, at 0 K and in a fixed cell", "program": "our DFT code", "known_error": "Against measurements, the electronic value was 5% too high on average (41 crystals). The static one was a median of 5% off (43), but up to 60% too high where a mode is soft, and over three times too high in rutile.", "pressure_at_this_lattice_GPa": 1.1, "static_permittivity": 19.6, "electronic_permittivity": 4.79}, "structure": {"about": "As relaxed above. The first 120 atoms are the film's.", "cell_in_the_plane_A": [[5.037, 0.0], [0.0, 11.249]], "symbols": "Hf O Hf O O O O O O Hf O Hf Hf O Hf O O O O O O Hf O Hf Hf O Hf O O O O O O Hf O Hf Hf O Hf O O O O O O Hf O Hf Hf O Hf O O O O O O Hf O Hf Hf O Hf O O O O O O Hf O Hf Hf O Hf O O O O O O Hf O Hf Hf O Hf O O O O O O Hf O Hf Hf O Hf O O O O O O Hf O Hf Hf O Hf O O O O O O Hf O Hf W C W C W C W C W C W C W C W C W C W C W C W C W C W C W C W C W C W C W C W C W C W C W C W C W C W C W C W C", "positions_A": "4.29 1.80 37.86; 0.53 3.06 38.65; 1.38 7.36 37.96; 2.41 8.95 38.51; 2.56 5.69 37.87; 0.10 5.69 37.76; 2.69 0.44 37.55; 0.13 -0.01 37.72; 4.66 8.05 37.28; 3.68 9.86 37.25; 3.06 3.08 36.94; 1.29 4.17 37.16; 3.85 6.24 36.28; 2.07 7.47 36.12; 1.35 0.39 35.97; 0.36 2.23 36.16; 0.02 10.05 35.50; 2.56 9.97 35.49; 0.06 4.70 35.42; 2.55 4.84 35.24; 3.10 1.17 34.97; 3.74 3.12 34.92; 4.48 7.39 34.64; 1.22 8.53 34.58; 3.82 10.78 33.88; 0.65 0.58 33.90; 1.23 4.96 33.58; 1.88 6.88 33.45; 2.47 3.24 33.26; 5.01 3.16 33.18; 2.51 9.28 33.05; 5.02 9.21 32.92; 4.38 5.54 32.71; 3.76 7.48 32.65; 3.18 0.67 32.32; 1.28 1.69 32.32; 3.75 3.90 31.57; 1.86 4.95 31.55; 1.29 9.36 31.24; 0.66 0.04 31.18; 0.02 7.64 30.95; 2.54 7.59 30.84; 0.02 2.44 30.74; 2.53 2.38 30.61; 3.18 9.98 30.39; 3.80 0.67 30.31; 4.38 5.07 30.02; 1.24 6.11 30.00; 3.81 8.32 29.26; 0.66 9.37 29.23; 1.24 2.53 28.93; 1.86 4.46 28.85; 2.51 0.81 28.63; 5.03 0.75 28.52; 2.51 6.85 28.42; 5.03 6.79 28.31; 4.38 3.14 28.08; 3.75 5.07 28.01; 3.18 9.49 27.71; 1.29 10.53 27.68; 3.76 1.49 26.93; 1.86 2.53 26.91; 1.29 6.94 26.62; 0.66 8.88 26.54; 0.02 5.22 26.32; 2.53 5.17 26.21; 0.02 0.02 26.09; 2.53 11.21 25.98; 3.18 7.56 25.78; 3.81 9.49 25.69; 4.38 2.65 25.38; 1.24 3.69 25.36; 3.81 5.90 24.63; 0.66 6.95 24.62; 1.23 0.11 24.29; 1.86 2.04 24.20; 2.51 9.65 24.00; 5.03 9.59 23.90; 2.51 4.43 23.78; 5.03 4.37 23.68; 4.38 0.73 23.43; 3.75 2.66 23.36; 3.19 7.08 23.11; 1.29 8.12 23.07; 3.75 10.33 22.30; 1.84 0.10 22.26; 1.29 4.51 21.99; 0.68 6.46 21.95; 0.02 2.80 21.68; 2.54 2.73 21.53; 0.02 8.87 21.49; 2.55 8.78 21.36; 3.19 5.13 21.16; 3.83 7.05 21.10; 4.35 0.19 20.70; 1.21 1.28 20.70; 3.82 3.51 19.94; 0.67 4.56 19.99; 1.25 8.90 19.70; 1.84 10.87 19.55; 2.55 7.20 19.39; 0.02 7.22 19.39; 2.48 2.03 19.05; 5.01 1.97 19.07; 4.50 9.63 18.56; 3.68 0.31 18.71; 3.28 4.69 18.43; 1.39 5.66 18.45; 3.75 7.78 17.72; 1.81 8.84 17.70; 1.27 2.05 17.26; 0.76 3.97 17.38; 4.85 0.59 17.05; 2.34 0.25 16.80; 0.13 6.45 17.07; 2.71 6.33 16.59; 3.06 2.91 16.35; 4.21 4.77 16.37; 3.96 9.00 16.06; 0.64 10.08 16.61; 2.45 6.20 6.00; 0.98 7.61 6.04; 0.03 6.20 7.31; 3.39 7.61 7.34; 2.55 6.20 8.81; 0.86 7.61 8.81; 0.02 6.20 10.25; 3.38 7.61 10.25; 2.53 6.20 11.68; 0.86 7.61 11.70; 5.04 6.21 13.19; 3.39 7.59 13.16; 2.43 6.15 14.56; 1.01 7.70 14.45; 2.45 9.01 6.00; 0.98 10.42 6.04; 0.03 9.02 7.31; 3.39 10.42 7.34; 2.55 9.02 8.81; 0.86 10.42 8.81; 0.03 9.02 10.25; 3.39 10.42 10.25; 2.55 9.02 11.70; 0.89 10.43 11.71; 0.06 9.02 13.14; 3.42 10.44 13.18; 2.58 8.98 14.51; 1.07 10.39 14.48; 2.45 0.58 6.00; 0.98 1.98 6.04; 0.03 0.58 7.31; 3.39 1.98 7.34; 2.55 0.58 8.81; 0.86 1.98 8.81; 0.03 0.58 10.26; 3.38 1.98 10.26; 2.56 0.58 11.72; 0.86 1.98 11.73; 0.06 0.58 13.21; 3.38 1.97 13.21; 2.54 0.59 14.64; 0.96 1.93 14.62; 2.45 3.39 6.00; 0.98 4.79 6.04; 0.03 3.39 7.31; 3.39 4.80 7.34; 2.55 3.39 8.81; 0.86 4.80 8.81; 0.02 3.39 10.26; 3.38 4.79 10.25; 2.53 3.39 11.69; 0.84 4.79 11.71; 5.04 3.39 13.20; 3.34 4.80 13.12; 2.47 3.44 14.53; 0.87 4.79 14.53"}, "run_times": ["structure search with the learned potential PET-MAD and D3 (176 atoms): 278 s on 16 vCPUs (Intel Xeon).", "r²SCAN+rVV10 relaxation of the stack in our DFT code (176 atoms): 936 s on 32 vCPUs (AMD EPYC).", "r²SCAN+rVV10 gating of the stack with frozen ions in our DFT code (176 atoms): 953 s on 32 vCPUs (AMD EPYC).", "r²SCAN+rVV10 gating of the stack with relaxed ions in our DFT code (176 atoms): 3,221 s on 60 vCPUs (Intel Xeon).", "r²SCAN+rVV10 dielectric response of the bulk crystal in our DFT code (24 atoms): 160 s on 16 vCPUs (AMD EPYC)."]}